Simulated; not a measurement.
{"formula": "La3Hf2O4N3", "space_group": "Imm2", "property": "Bader charges", "method": {"name": "r²SCAN, with Bader's analysis of the density", "program": "our DFT code", "known_error": "In our tests on over 100 crystals, our DFT code's and VASP's mean charges of an element differed by 0.01 e in the median, and by about 0.3 e at most, in perchlorates, where our DFT code's match a calculation with all the electrons."}, "notes": ["Sites are numbered by element in the order of the structure's list, and are given only where an element's atoms differ by 0.05 e or more.", "A Bader charge is not an oxidation state: in a salt it's usually smaller, and in an alloy it also counts how the atoms share the space.", "Our own script averages the atoms' charges, and gives any maximum of the density on a bond between two like atoms of a non-metal or metalloid to those atoms.", "The values leave out spin–orbit coupling.", "The remaining notes are on the crystal's structure and ground state.", "The gap in r²SCAN is typically 20 to 30% too narrow, by our tests."], "structure": {"cell": {"a": 4.254, "b": 20.898, "c": 4.086}, "sites": [["La", "2a", 0, 0, 0], ["La", "4d", 0, 0.1832, 0.1291], ["Hf", "4d", 0, 0.4004, 0.1183], ["O", "4d", 0, 0.2928, 0.1237], ["O", "4d", 0, 0.3851, 0.6286], ["N", "2b", 0, 0.5, 0.1859], ["N", "4d", 0, 0.1034, 0.6531]], "relaxed_in": "r²SCAN", "starting_structure": "a calculated one from the Alexandria database"}, "values": {"mean_charges_e": {"La": 2.0, "Hf": 2.5, "O": -1.41, "N": -1.8}, "charges_of_unlike_sites_e": {"La1": 1.92, "La2": 2.04}, "mean_basin_volumes_Å3": {"La": 19.9, "Hf": 10.0, "O": 14.2, "N": 15.0}}, "ground_state": {"method": "r²SCAN", "program": "our DFT code", "energy_above_hull_meV_per_atom": 80, "magnetic_order": "none"}, "run_times": {"this_property": ["Our DFT code, r²SCAN single point with Bader charges (12 atoms, 200 k-points): 32 s on 4 vCPUs (AMD EPYC)."]}}